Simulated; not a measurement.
{"formula": "RhSi", "space_group": "P2_1/c", "property": "surface energy and work function", "of": {"face": "(0 0 1)", "termination": "Rh, with Si at 0.32 Å beneath it as cut"}, "method": {"name": "r²SCAN on a slab", "program": "dft", "known_error": "In our r²SCAN tests, work functions were 0.2 eV too low on average and up to 0.7 (37 faces of 16 crystals), and five elements' mean surface energies within 21% of measurement; compounds' are untested."}, "notes": ["The surface stress is rough: in our test on one face of a metal, it went from 0.8 to 1.9 N/m with the mesh and the thickness.", "The cut breaks 28.8 Rh–Si (2.40 to 3.03 Å) and 19.2 Rh–Rh (2.90 to 2.96 Å) bonds per nm², for the two new faces together.", "The slab is bare and stoichiometric. A learned potential (PET-OMat) chose its cut and starting positions, from which r²SCAN relaxed it. A reconstruction may have been missed, and no other thickness was tried.", "The remaining notes are on the crystal's structure and ground state.", "A real form can lie above another if it is made at high pressure or temperature. DFT can also misrank two forms, as r²SCAN puts rutile above anatase, and hcp Co above bcc."], "caution": "The crystal's structure or ground state is in some doubt; see the notes after the results.", "structure": {"cell": {"a": 4.563, "b": 4.567, "c": 5.584, "beta": 114.92}, "sites": [["Rh", "4e", 0.2, 0.1432, 0.3802], ["Si", "4e", 0.2851, 0.646, 0.5555]], "relaxed_in": "r²SCAN", "starting_structure": "a measured one from the Crystallography Open Database", "slab": {"atoms": 24, "thickness_A": 15.2, "surface_cell": {"a": 4.57, "b": 4.56, "gamma": 90.0}}}, "values": {"surface_energy_J_per_m2": 1.65, "work_function_eV": 4.61, "tensile_surface_stress_averaged_over_directions_N_per_m": -0.5, "outer_atoms_move_out_from_slab_middle_A": {"Rh": -0.37}}, "ground_state": {"method": "r²SCAN", "program": "dft", "energy_above_hull_meV_per_atom": 24, "magnetic_order": "none"}, "notes_on_the_results": {"notes": ["The remaining notes are on the crystal's structure and ground state.", "The crystal lies 24 meV per atom above another structure of this formula, one from the Materials Project in space group Pnma."]}, "run_times": {"this_property": ["The learned potential PET-OMat, first guess at the structure, which DFT may not use (8 atoms): 11 s on 4 vCPUs (AMD EPYC).", "The learned potential PET-OMat, screening and relaxations of candidate slabs, 3 runs (at most 112 atoms): from 29 s (1 face) to 2.1 min (14 faces) on 16 vCPUs (Intel Xeon), summing to 3.3 min.", "r²SCAN relaxation in a fixed cell, 3 runs (cell with vacuum): from 29 s (24 atoms, 56 k-points, 5 steps) to 39 s (24 atoms, 64 k-points, 6 steps) on 16 vCPUs (AMD EPYC), summing to 1.8 min.", "r²SCAN single point, 6 runs: from 11 s (8 atoms, 1,872 k-points) to 33 s (24 atoms, 120 k-points, cell with vacuum) on 16 vCPUs (AMD EPYC), summing to 2.2 min.", "Together these used 1.9 vCPU-hours.", "These runs were for 3 cuts of its faces together."]}}